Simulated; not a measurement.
{"material": "amorphous Sn₆₇Zr₂₀Ga₈W₅ oxide", "family": "amorphous oxide semiconductors", "design": {"base": "Sn", "second": "Ga", "second_percent": 8, "third": "Zr", "third_percent": 20, "fourth": "W", "fourth_percent": 5}, "nominal_atomic_percent": {"Ga": 2.66, "O": 66.78, "Sn": 22.26, "W": 1.66, "Zr": 6.64}, "method": "The learned potential PET-MAD-S 1.6 cooled 6 melts of about 100 atoms (starting temperature 3400 to 3800 K) at 74 to 84 K/ps, with its pressure corrected to DFT's, to 45% of their starting temperature, and then to 300 K in a few ps. r²SCAN+rVV10 then relaxed each glass's atoms and volume at 0 K. Springs kept the hot anions from pairing. So fast a quench leaves more disorder than a real glass has, and the composition may really crystallise or unmix. VASP then calculated the cells in r²SCAN+rVV10 at one k-point, without spin. A cell counts as relaxed if no force is over 0.15 eV/Å. A learned potential proposes how the ions follow a strain or a field, and directions in which it slides are pinned. That can leave one cell's modulus a fifth too high. The moduli are Voigt's averages, an upper bound. Neighbours are counted within 1.32 times the cation's usual distance to its three nearest anions, and their means are over the cations. The mean bond length averages each kind of bond's median. The formation energy is from the elements' crystals and molecules, whose runs had their own cutoff and k-meshes, with no correction. The electrons' responses are plain r²SCAN's. ε∞ is from our DFT code, by perturbation theory on a 3×3×3 mesh, with the cells as VASP had relaxed them. The ions' part of κ is VASP's, with Born charges from a finite field at one k-point. The spectrum is VASP's, of independent electrons on a 3×3×3 mesh, with the empty bands raised by HSE06's shift. Tauc's line is fitted where α is 30,000 to 200,000 per cm, and no gap is given where it ends well below the cells' lowest transitions. The index is at 633 nm, from our DFT code's ε∞, with that spectrum's dispersion.", "check_against_measurements": {"summary": "Against measurements on dense films and bulk glasses of oxides and oxynitrides, this method's mean error, and its root-mean-square error in a change, were: density 1% low and 5% (45 cases); Young's modulus 18% low and 21% (29 cases); index 1% high and 3% (34 cases); dielectric constant κ 3% low and 37% (76 cases); Tauc gap 13% low and 23% (31 cases, and 1 with no value). Over amorphous materials of all sorts, they were 1% high and 2% for 50 bond lengths, and 1% high and 13% for 53 coordination numbers. No formation energy or thermal conductivity was compared. Those cases had ε∞ from VASP's finite field at one k-point, so the index and κ with our DFT code's ε∞ haven't been compared with measurements.", "properties": {"density": {"bar": "met", "least_change_taken_as_resolved": "12%"}, "Young's modulus": {"bar": "missed, with an error in a change of 21% (23% among films), against a bar of 11% and 64% for predicting no change", "least_change_taken_as_resolved": "26%"}, "refractive index": {"bar": "missed, with an error in a change of 4.1% among films, against a bar of 3.5% and 19% for predicting no change", "least_change_taken_as_resolved": "7%"}, "dielectric constant κ": {"bar": "missed, with an error in a change of 37% (45% among films), against a bar of 15% and 90% for predicting no change", "least_change_taken_as_resolved": "57%"}, "mean bond length": {"bar": "missed, with an error in a change of 2.7% among films, against a bar of 2% and 22% for predicting no change", "least_change_taken_as_resolved": "4%"}, "mean coordination number": {"bar": "missed, with an error in a change of 13% (15% among films), against a bar of 10% and 69% for predicting no change", "least_change_taken_as_resolved": "17%"}}}, "density_g_per_cm3": {"mean": 6.245, "standard_error": 0.104, "cells": 6}, "youngs_modulus_gpa": {"mean": 120.197, "standard_error": 6.709, "cells": 5}, "refractive_index": {"mean": 2.125, "standard_error": 0.015, "cells": 4}, "static_dielectric_constant": {"mean": 16.901, "standard_error": 0.558, "cells": 4}, "tauc_gap_ev": {"mean": 3.33, "standard_error": 0.055, "cells": 4}, "mean_coordination": {"mean": 5.915, "standard_error": 0.049, "cells": 6}, "mean_bond_length_angstrom": {"mean": 2.066, "standard_error": 0.003, "cells": 6}, "formation_energy_ev_per_atom": {"mean": -2.156, "standard_error": 0.008, "cells": 6}, "reuss_lower_bound_on_youngs_modulus_gpa": 93.578, "neighbours": {"Ga": {"O": {"number": 4.688, "median_distance_angstrom": 1.904}}, "O": {"Ga": {"number": 0.188, "median_distance_angstrom": 1.904}, "Sn": {"number": 1.96, "median_distance_angstrom": 2.065}, "W": {"number": 0.14, "median_distance_angstrom": 1.891}, "Zr": {"number": 0.655, "median_distance_angstrom": 2.153}}, "Sn": {"O": {"number": 5.895, "median_distance_angstrom": 2.065}}, "W": {"O": {"number": 5.6, "median_distance_angstrom": 1.891}}, "Zr": {"O": {"number": 6.55, "median_distance_angstrom": 2.153}}}, "spectrum": {"note": "Near and below the gap it includes the defect states that so fast a quench leaves.", "photon_energy_ev": [2.3, 2.8, 3.3, 3.8, 4.3, 4.8, 5.3, 5.8, 6.3], "epsilon_2": [0.0, 0.0, 0.031, 0.246, 0.6, 1.079, 1.665, 2.271, 2.734]}, "notes_on_the_results": {"remarks": ["Cell 3 gave no elastic constants. They came out unstable, which this method's noise can cause.", "HSE06's highest filled and lowest empty levels at Γ, which may be a defect's, lie 2.90, 3.10, 2.99, 3.07 eV apart in the cells. It puts the six levels on each side of the gap 1.12 eV further apart, on average, than r²SCAN does.", "Tauc's line is fitted to the cells' mean r²SCAN spectrum of independent electrons, raised by that much, where α is 30,000 to 200,000 cm⁻¹. α first reaches 10,000 cm⁻¹ at 3.65 eV and 100,000 cm⁻¹ at 4.75 eV.", "The cells' own indices are 2.093, 2.122, 2.121, 2.163, and those cells' mean density is 6.351 g/cm³."]}, "run_times": ["r²SCAN response to a field in our DFT code, 4 runs (97 to 100 atoms): 28 to 32 s each on one H100."]}